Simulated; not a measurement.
{"formula": "PbSb2O6", "space_group": "P-31m", "property": "electric field gradients and quadrupole couplings", "method": {"name": "r²SCAN", "program": "dft", "known_error": "In our tests on 74 crystals, 83 quadrupole couplings of various elements lay typically 10% from the measured ones, and within 25% four times in five, though small ones can be far off."}, "notes": ["The gradients are for atoms at rest. Vzz is the tensor's principal value of largest size. A coupling is the size of eQVzz/h, for the isotope's tabulated quadrupole moment Q (Stone, IAEA, INDC(NDS)-0833, 2021).", "Spin–orbit coupling is left out, which can move the gradients at and beside Pb and Sb. In our tests it moved some heavy elements' by next to nothing, and Bi's in Bi₂Se₃ by over half.", "We haven't compared a gradient at Pb with measurement, so the known error doesn't cover it.", "The remaining notes are on the crystal's structure and ground state.", "The gap in r²SCAN is typically 20 to 30% too narrow, by our tests.", "With spin–orbit coupling a gap in r²SCAN is usually too narrow, so it needn't be nearer the real one than the gap without."], "values": {"sites": {"Pb": {"Vzz_1e21_V_per_m2": -8.57, "asymmetry": 0.0}, "Sb": {"Vzz_1e21_V_per_m2": 4.41, "asymmetry": 0.0, "Vzz_axis": "along c", "isotope": "121Sb", "quadrupole_coupling_size_MHz": 58.0, "highest_NQR_line_MHz": 17.4}, "O": {"Vzz_1e21_V_per_m2": -9.29, "asymmetry": 0.73, "isotope": "17O", "quadrupole_coupling_size_MHz": 5.75, "highest_NQR_line_MHz": 1.59}}}, "structure": {"cell": {"a": 5.318, "c": 5.409}, "sites": [["Pb", "1a", 0, 0, 0], ["Sb", "2d", "1/3", "2/3", 0.5], ["O", "6k", 0.3792, 0, 0.2959]], "relaxed_in": "r²SCAN", "starting_structure": "a measured one from the Crystallography Open Database"}, "ground_state": {"method": "r²SCAN", "program": "dft", "energy_above_hull_meV_per_atom": 0, "magnetic_order": "none"}, "notes_on_the_results": {"notes": ["By Löwdin's projections, Sb's p orbital along the axis of Vzz holds 0.58 electrons, and the two across it 0.59 each on average. These counts move charge from anions to cations, so they compare only between sites with like neighbours, and to about 0.03 electron. In our tests an imbalance of under 0.2 electron followed the gradient poorly."]}, "run_times": {"this_property": ["r²SCAN single point with electric field gradients (9 atoms, 7×7×7 k-mesh): 8 s on 4 vCPUs (AMD EPYC).", "r²SCAN single point (9 atoms, 7×7×7 k-mesh): 8 s on 4 vCPUs (AMD EPYC).", "Together these used 64 vCPU-seconds."]}}